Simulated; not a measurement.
{"material": "amorphous Ge₀.₆Al₀.₄O₁.₈ on Si", "family": "amorphous insulators on silicon, germanium and other cubic channels", "design": {"channel": "Si", "host": "Ge", "guest": "Al", "share": 0.4, "nitrogen": 0}, "what": "one cell of amorphous Ge₀.₆Al₀.₄O₁.₈", "formula": "Al16Ge24O72", "method": "Quenched from the melt with the learned potential PET-MAD, which also gave the vibrations, and relaxed with its cell in r²SCAN (our DFT code). The gap with vibrations is from one snapshot, so its difference from the gap at rest is noisy. A gap is at Γ. It passes over one filled level for every 20 anions, and up to as many empty ones that are spread over fewer than ten atoms. The optical permittivity is from r²SCAN in VASP.", "check_against_measurements": {"summary": "This method failed its check, against internal photoemission from one group on 12 channels and photoemission from seven groups on silicon. Between channels, a change in the insulator's conduction edge over the channel's valence edge was 0.68 eV off (root mean square), where 0.5 was allowed and predicting no change gives 0.70. A change of insulator was 0.69 eV off for electrons, against 0.64, and 0.87 for holes, against 0.92. Without silica, both were about twice as far off as predicting no change. Against internal photoemission, the conduction edges of insulators other than silica lay 0.5 eV too low on silicon, on average, and 0.5 eV too high on germanium. Barriers for holes were 0.7 eV too high on average, and Al₂O₃'s and HfO₂'s on silicon 0.9 to 2.3 eV too high. Nine of the alloy channels weren't compared, SiGe among them. The channel's gap, which the barrier for electrons subtracts, is unchecked, as are the density, the permittivity and the bonds.", "properties": {}}, "caveats": ["By our own rule, a cell is partly crystallised if its cations' strongest Bragg peak is over half a perfect crystal's. Glassy ones have 0.15 to 0.4 of it, and some lie between.", "The hybrid's gaps of these glasses can miss those of real films by about 2 eV either way. Silica's is 9.9 eV against a measured 8.9 (Afanas'ev and Stesmans, 2000)."], "quench_ps": 14.4, "partly_crystallised": false, "density_g_cm3": 3.261, "optical_permittivity_zz": 2.556, "gap_ev": {"r2scan": 3.622, "hse06": 4.806, "dielectric_dependent_pbe0": 7.053, "dielectric_dependent_pbe0_with_vibrations": 6.764}, "cations": {"Al": {"anions_around": 4.312, "median_bond_angstrom": 1.8}, "Ge": {"anions_around": 4.042, "median_bond_angstrom": 1.747}}, "largest_force_left_ev_angstrom": 0.035, "structure_from_learned_potential": {"lattice_angstrom": [[12.082, 0.0, 0.0], [0.0, 12.082, 0.0], [0.0, 0.0, 12.082]], "sites_fractional": [["O", 0.9035, 0.2389, 0.6437], ["O", 0.0936, 0.2009, 0.1983], ["O", 0.8024, 0.1826, 0.2696], ["O", 0.1397, 0.7367, 0.5118], ["Ge", 0.702, 0.4067, 0.4982], ["Ge", 0.8662, 0.0926, 0.1775], ["Al", 0.7876, 0.6234, 0.5719], ["Ge", 0.6386, 0.403, 0.0828], ["O", 0.1611, 0.5591, 0.6455], ["O", 0.5544, 0.7104, 0.8336], ["O", 0.8041, 0.382, 0.3997], ["Ge", 0.6087, 0.2344, 0.6668], ["O", 0.4799, 0.1386, 0.0863], ["O", 0.6735, 0.3682, 0.2155], ["O", 0.9373, 0.6282, 0.5916], ["Ge", 0.4187, 0.3698, 0.7938], ["Al", 0.8113, 0.8577, 0.098], ["O", 0.2831, 0.1215, 0.7446], ["O", 0.766, 0.4845, 0.5987], ["Al", 0.9437, 0.5266, 0.1853], ["O", 0.9214, 0.8032, 0.2075], ["Al", 0.0819, 0.4835, 0.3733], ["O", 0.1189, 0.1208, 0.9901], ["Ge", 0.7723, 0.9624, 0.8638], ["O", 0.2804, 0.0258, 0.1554], ["O", 0.1868, 0.9504, 0.5559], ["Ge", 0.1177, 0.4873, 0.0005], ["O", 0.6924, 0.2764, 0.7708], ["O", 0.2549, 0.461, 0.0518], ["O", 0.8843, 0.2769, 0.8884], ["O", 0.4639, 0.2982, 0.6714], ["O", 0.5073, 0.4783, 0.8309], ["O", 0.9564, 0.0354, 0.5533], ["Al", 0.1668, 0.3123, 0.1554], ["O", 0.3616, 0.6643, 0.5534], ["O", 0.9777, 0.832, 0.6645], ["O", 0.1233, 0.5453, 0.8738], ["O", 0.2426, 0.9805, 0.9152], ["O", 0.9067, 0.389, 0.1915], ["Ge", 0.9747, 0.9744, 0.6831], ["Ge", 0.3867, 0.4987, 0.0985], ["Ge", 0.6207, 0.6189, 0.3842], ["O", 0.4321, 0.2556, 0.8803], ["Ge", 0.2036, 0.0802, 0.6221], ["O", 0.8251, 0.6125, 0.2067], ["O", 0.6985, 0.7691, 0.1022], ["O", 0.7833, 0.9805, 0.1636], ["O", 0.8794, 0.0171, 0.779], ["Ge", 0.609, 0.7853, 0.7202], ["O", 0.7038, 0.7114, 0.6432], ["Ge", 0.1905, 0.002, 0.0458], ["Al", 0.746, 0.2219, 0.8938], ["Ge", 0.4559, 0.6118, 0.8685], ["O", 0.8377, 0.8778, 0.9587], ["O", 0.5421, 0.7325, 0.4231], ["O", 0.1548, 0.4155, 0.2638], ["O", 0.5991, 0.6053, 0.2421], ["Ge", 0.2273, 0.9363, 0.4171], ["Al", 0.4089, 0.1542, 0.6736], ["O", 0.7641, 0.6488, 0.4203], ["Ge", 0.4388, 0.7815, 0.5112], ["Ge", 0.0365, 0.8931, 0.2274], ["O", 0.716, 0.0842, 0.9129], ["Al", 0.2281, 0.537, 0.7785], ["O", 0.9893, 0.2098, 0.4054], ["O", 0.9041, 0.1594, 0.0589], ["O", 0.3119, 0.319, 0.4068], ["Ge", 0.8045, 0.3255, 0.2681], ["O", 0.9323, 0.7886, 0.4259], ["O", 0.0313, 0.5646, 0.0816], ["O", 0.3056, 0.2691, 0.1527], ["Ge", 0.2272, 0.6243, 0.531], ["Al", 0.2914, 0.4331, 0.3276], ["O", 0.3368, 0.1233, 0.549], ["O", 0.5921, 0.4925, 0.4477], ["Al", 0.3246, 0.1792, 0.4126], ["O", 0.6514, 0.2869, 0.9938], ["O", 0.126, 0.1963, 0.5856], ["O", 0.083, 0.3452, 0.0308], ["Ge", 0.6966, 0.6355, 0.1404], ["Al", 0.0185, 0.5015, 0.6177], ["Ge", 0.3706, 0.1404, 0.1784], ["Al", 0.0741, 0.1349, 0.3175], ["Al", 0.0089, 0.2226, 0.9791], ["Al", 0.1713, 0.0952, 0.8486], ["O", 0.0936, 0.9042, 0.0956], ["O", 0.3805, 0.5058, 0.2398], ["O", 0.0726, 0.2222, 0.8312], ["O", 0.5003, 0.8339, 0.6312], ["Al", 0.5012, 0.2485, 0.0032], ["O", 0.2843, 0.405, 0.7707], ["O", 0.5446, 0.1061, 0.6721], ["Ge", 0.9641, 0.295, 0.7637], ["O", 0.0323, 0.4355, 0.4951], ["O", 0.3315, 0.6332, 0.8032], ["O", 0.9821, 0.0266, 0.2642], ["O", 0.104, 0.0237, 0.7332], ["Al", 0.8874, 0.6931, 0.3241], ["O", 0.6499, 0.2778, 0.536], ["O", 0.2195, 0.5398, 0.4136], ["O", 0.3576, 0.8711, 0.4271], ["O", 0.49, 0.3894, 0.0693], ["Ge", 0.0002, 0.7559, 0.5454], ["O", 0.9925, 0.5835, 0.3146], ["O", 0.2023, 0.0815, 0.3785], ["Ge", 0.9872, 0.1789, 0.5424], ["O", 0.6732, 0.8992, 0.7783], ["O", 0.1412, 0.8645, 0.3241], ["O", 0.6866, 0.5309, 0.0384], ["O", 0.4125, 0.1254, 0.314], ["O", 0.9873, 0.4315, 0.7366], ["O", 0.4409, 0.6066, 0.017]]}, "structure_after_r2scan": {"lattice_angstrom": [[11.697, 0.259, -0.275], [0.259, 12.019, 0.295], [-0.275, 0.295, 12.07]], "sites_fractional": [["O", 0.9175, 0.2521, 0.6404], ["O", 0.078, 0.2125, 0.1701], ["O", 0.7799, 0.182, 0.2752], ["O", 0.1453, 0.7367, 0.5098], ["Ge", 0.7005, 0.4093, 0.5074], ["Ge", 0.8324, 0.094, 0.1788], ["Al", 0.7881, 0.6288, 0.5695], ["Ge", 0.6391, 0.4042, 0.0868], ["O", 0.1672, 0.553, 0.6431], ["O", 0.5692, 0.6903, 0.833], ["O", 0.806, 0.3692, 0.4178], ["Ge", 0.6179, 0.2369, 0.688], ["O", 0.4964, 0.1254, 0.106], ["O", 0.6723, 0.3864, 0.2265], ["O", 0.9424, 0.6309, 0.5875], ["Ge", 0.417, 0.3582, 0.8085], ["Al", 0.8012, 0.8608, 0.0898], ["O", 0.296, 0.1011, 0.7427], ["O", 0.7666, 0.4904, 0.6019], ["Al", 0.9347, 0.5263, 0.1861], ["O", 0.9132, 0.8059, 0.2019], ["Al", 0.0832, 0.4726, 0.3786], ["O", 0.0976, 0.1123, 0.9789], ["Ge", 0.7711, 0.9643, 0.8564], ["O", 0.2779, 0.0217, 0.1578], ["O", 0.1857, 0.9501, 0.5505], ["Ge", 0.1028, 0.4982, 0.9926], ["O", 0.7019, 0.2833, 0.7918], ["O", 0.2406, 0.4592, 0.0671], ["O", 0.9127, 0.2595, 0.8895], ["O", 0.4588, 0.2915, 0.6859], ["O", 0.5118, 0.4636, 0.8401], ["O", 0.95, 0.0569, 0.5377], ["Al", 0.1729, 0.325, 0.1485], ["O", 0.3742, 0.6532, 0.5431], ["O", 0.9762, 0.8414, 0.6502], ["O", 0.1238, 0.5753, 0.8758], ["O", 0.2473, 0.9809, 0.9205], ["O", 0.9038, 0.3873, 0.203], ["Ge", 0.9676, 0.9847, 0.667], ["Ge", 0.383, 0.494, 0.1], ["Ge", 0.6165, 0.6233, 0.3747], ["O", 0.4363, 0.2403, 0.8961], ["Ge", 0.2093, 0.0745, 0.6197], ["O", 0.8144, 0.6176, 0.2046], ["O", 0.6862, 0.7754, 0.0768], ["O", 0.759, 0.9794, 0.1572], ["O", 0.8632, 0.0183, 0.7566], ["Ge", 0.6117, 0.7806, 0.7241], ["O", 0.7121, 0.721, 0.6424], ["Ge", 0.1863, 0.9983, 0.0446], ["Al", 0.7681, 0.2156, 0.9162], ["Ge", 0.4615, 0.6014, 0.8652], ["O", 0.8509, 0.8861, 0.9593], ["O", 0.5488, 0.7399, 0.4242], ["O", 0.157, 0.4044, 0.2718], ["O", 0.5833, 0.6269, 0.2324], ["Ge", 0.2235, 0.9423, 0.4127], ["Al", 0.4205, 0.1424, 0.676], ["O", 0.7643, 0.6481, 0.4152], ["Ge", 0.4409, 0.7796, 0.5099], ["Ge", 0.0275, 0.8961, 0.2224], ["O", 0.7147, 0.0835, 0.9109], ["Al", 0.227, 0.545, 0.7831], ["O", 0.9853, 0.2267, 0.3854], ["O", 0.8682, 0.1743, 0.0623], ["O", 0.3354, 0.3121, 0.4115], ["Ge", 0.8043, 0.3239, 0.2846], ["O", 0.9279, 0.7917, 0.4155], ["O", 0.0095, 0.5658, 0.074], ["O", 0.3071, 0.2572, 0.1579], ["Ge", 0.2342, 0.6178, 0.5294], ["Al", 0.3005, 0.4296, 0.334], ["O", 0.3488, 0.1087, 0.5494], ["O", 0.588, 0.4951, 0.4383], ["Al", 0.3338, 0.1717, 0.4142], ["O", 0.6627, 0.2833, 0.0111], ["O", 0.139, 0.196, 0.5612], ["O", 0.077, 0.3543, 0.0207], ["Ge", 0.6817, 0.6435, 0.1294], ["Al", 0.0217, 0.4979, 0.6195], ["Ge", 0.3779, 0.1258, 0.1859], ["Al", 0.0654, 0.1457, 0.2983], ["Al", 0.0056, 0.222, 0.0232], ["Al", 0.1735, 0.0958, 0.8418], ["O", 0.09, 0.9011, 0.0951], ["O", 0.383, 0.5023, 0.2411], ["O", 0.12, 0.2309, 0.7976], ["O", 0.493, 0.8303, 0.6339], ["Al", 0.514, 0.2363, 0.0182], ["O", 0.2794, 0.4093, 0.8046], ["O", 0.5654, 0.1044, 0.6846], ["Ge", 0.9879, 0.2931, 0.7662], ["O", 0.0341, 0.4266, 0.5018], ["O", 0.3369, 0.6364, 0.7886], ["O", 0.9721, 0.0357, 0.2494], ["O", 0.1008, 0.0262, 0.725], ["Al", 0.8832, 0.6932, 0.3207], ["O", 0.6451, 0.2859, 0.5544], ["O", 0.2223, 0.5308, 0.4173], ["O", 0.357, 0.8723, 0.4196], ["O", 0.4876, 0.3811, 0.0741], ["Ge", 0.0016, 0.7604, 0.5394], ["O", 0.9921, 0.5796, 0.3131], ["O", 0.1982, 0.0889, 0.366], ["Ge", 0.9907, 0.1995, 0.5291], ["O", 0.6627, 0.8927, 0.7912], ["O", 0.1336, 0.869, 0.3259], ["O", 0.6759, 0.5347, 0.0355], ["O", 0.4198, 0.1053, 0.3237], ["O", 0.9947, 0.4357, 0.7454], ["O", 0.4311, 0.5999, 0.0116]]}, "run_times": ["r²SCAN and HSE06 on the channel's crystal in our DFT code (8 atoms): 26 s on 16 vCPUs (Intel Xeon).", "melt, quench and vibrations of the glass with PET-MAD, 6 runs (112 atoms): 2,410 to 2,509 s each on 4 vCPUs (AMD EPYC).", "r²SCAN relaxation of the glass in our DFT code, 6 runs (112 atoms): 117 to 485 s each on 16 vCPUs (AMD EPYC, Intel Xeon).", "levels of the glass in our DFT code, once with HSE06 and twice with dielectric-dependent PBE0, 6 runs (112 atoms): 287 to 1,444 s each on 16 vCPUs (AMD EPYC, Intel Xeon).", "melt and quench of the insulator on the channel with PET-MAD, 10 runs (230 atoms): 515 to 1,377 s each on 16 vCPUs (AMD EPYC, Intel Xeon).", "r²SCAN relaxation of the stack in our DFT code, 10 runs (230 atoms): 91 to 261 s each on 16 vCPUs (AMD EPYC, Intel Xeon)."]}